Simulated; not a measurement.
{"formula": "ZnAu2Br4", "space_group": "I-42m", "property": "spin–orbit splittings at the band edges", "method": {"name": "r²SCAN with spin–orbit coupling", "program": "dft", "known_error": "In our tests on 11 semiconductors with no atom heavier than tellurium, r²SCAN's split-off energies were typically 5% under the measured ones (in Carrier and Wei, arXiv:cond-mat/0403409), while its gaps are usually too narrow, and its spin splittings have had only one test against measurement (Sakano et al., arXiv:1205.3005)."}, "notes": ["The bands, and so the gap, were made self-consistent with spin–orbit coupling, with no atom moved.", "The remaining notes are on the crystal's structure and ground state.", "With spin–orbit coupling a gap in r²SCAN+rVV10 is usually too narrow, so it needn't be nearer the real one than the gap without."], "caution": "Some of these results are doubtful; see the notes after them.", "values": {"r²SCAN_gap_without_the_coupling_eV": 1.05, "r²SCAN_gap_with_the_coupling_eV": 0.9, "valence_top_at": "Γ", "conduction_bottom_at": "Γ", "valence_spin_splitting_meV": 0, "valence_spin_splitting_coefficient_α_eV_Å": 0.14, "conduction_spin_splitting_meV": 0, "conduction_spin_splitting_coefficient_α_eV_Å": "under 0.05"}, "structure": {"cell": {"a": 5.813, "c": 11.652}, "sites": [["Au", "4d", 0, 0.5, 0.25], ["Zn", "2a", 0, 0, 0], ["Br", "8i", 0.2538, 0.2538, 0.1054]], "relaxed_in": "r²SCAN+rVV10", "starting_structure": "a guess, made by putting other elements into a structure that a learned potential had relaxed, and scaling its cell"}, "ground_state": {"method": "r²SCAN+rVV10", "program": "dft", "energy_above_hull_meV_per_atom": 200, "magnetic_order": "none"}, "notes_on_the_results": {"notes": ["r²SCAN's gap with the coupling, 0.90 eV, is well under HSE06's with spin–orbit coupling, 1.78, which can make the spin splittings many times too large.", "Without the coupling, neither edge is a threefold level that lies clear of the other bands, so no split-off energy is given.", "Spins at the valence edge: the band's two branches lie within 1 meV of each other. Near Γ they part by 2αk, with a linear coefficient α of 0.14 eV Å across [0 0 1] and next to nothing along it. The two branches carry next to no spin. What they have is about 1% of a full spin, and its share on one axis, 50%, doesn't count.", "Spins at the conduction edge: the band's two branches lie within 1 meV of each other. Near Γ they have no splitting that is linear in k, or one with a coefficient under 0.05 eV Å. The fit gives about 0.022, which is too small to be resolved here.", "The remaining notes are on the crystal's structure and ground state.", "In our tests on compounds of Rh, Ir, Pd, Pt or Au with oxygen or a halogen, so narrow a gap in r²SCAN+rVV10 was typically 45 to 65% narrower than HSE06's, which may itself be too wide."]}, "run_times": {"this_property": ["r²SCAN single point, 2 runs (7 atoms): 10 s (75 k-points) and 14 s (200 k-points) on 4 vCPUs (Intel Xeon).", "r²SCAN single point with band energies, 2 runs (7 atoms, 75 k-points): 10 s (bands at 3 k-points) and 16 s (bands at 49 k-points) on 4 vCPUs (Intel Xeon).", "r²SCAN+SOC single point with band energies (7 atoms, 75 k-points, with a search for the band edges over many further k-points): 19 s on 16 vCPUs (Intel Xeon).", "Together these used 8.4 vCPU-minutes."]}}